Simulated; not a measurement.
{"formula": "LaV3O9", "space_group": "P2_1/m", "property": "point defect", "of": {"defect": "Zr on La's site"}, "method": {"name": "HSE06 supercell at one k-point, with the atoms held where r²SCAN left them after a search in PBEsol, and corrected for its size", "program": "VASP 6.6.1, with our DFT code for the band gap and the permittivities, and pydefect 0.10.1 for the correction", "known_error": "Twenty donors' levels were 0.13 eV from measured ones on average, but the eight deeper than 0.1 eV were 0.3 off and the worst 1.2."}, "notes": ["Charges from +1 to −1 were calculated, in a supercell of 78 atoms whose images lie 9.5 Å apart. There, at one mean-value k-point, away from Γ, VASP relaxed nine defect structures with PBEsol, and then, with r²SCAN, the best at each charge that the defect held. A relaxation stops, often at its first step in the second functional, once it is predicted to gain under 4 meV more in the first or 8 meV in the second, and that gain is counted. One that runs out of steps may have up to 50 meV left. The size correction (after Kumagai and Oba) uses a static permittivity of 10 to 20 by axis.", "The remaining notes are on the crystal's structure and ground state.", "In our tests on thirteen oxides of pentavalent V, the gap in r²SCAN was from 13% narrower than the measured one to 30% wider, and more often wider."], "caution": "Some of these results are doubtful; see the notes after them.", "values": {"stable_charges": null, "transition_levels": null}, "structure": {"cell": {"a": 4.974, "b": 9.489, "c": 7.44, "beta": 100.25}, "sites": [["La", "2e", 0.0784, 0.25, 0.0009], ["V", "2e", 0.7358, 0.25, 0.3487], ["V", "4f", 0.4441, 0.5725, 0.3011], ["O", "2e", 0.0654, 0.25, 0.3532], ["O", "2e", 0.6141, 0.25, 0.125], ["O", "2e", 0.7165, 0.25, 0.723], ["O", "4f", 0.2227, 0.0089, 0.1442], ["O", "4f", 0.2817, 0.1096, 0.7815], ["O", "4f", 0.3883, 0.5926, 0.5598]], "relaxed_in": "r²SCAN", "starting_structure": "a calculated one from the Materials Project"}, "ground_state": {"method": "r²SCAN", "program": "our DFT code", "energy_above_hull_meV_per_atom": 14, "magnetic_order": "none"}, "notes_on_the_results": {"notes": ["VASP then ran HSE06 on three of the defect's structures and on the perfect cell, with the atoms held. Those are the states that were stable in r²SCAN or might become so, and the hybrid hasn't tested any other charge. The valence-band top is the perfect cell's highest level, moved by r²SCAN's step from its k-point to the true top, and the gap of 4.2 eV is HSE06's by our DFT code.", "Its levels in HSE06 aren't settled, since not every run finished soundly.", "Counting from the valence-band top, the study from r²SCAN's energies, in the same gap, has (+1/0) at 2.67 eV; (0/−1) at 4.05 eV.", "These further numbers aren't settled. By HSE06's own states, at +1 and 0, (+1/0) lies 2.02 eV below the conduction-band bottom.", "Places off the site weren't searched at a charge of +1, and so small an ion may lie lower at one."]}, "run_times": {"this_property": ["Our DFT code, r²SCAN single point (26 atoms, 24 k-points): 10 s on 4 vCPUs (AMD EPYC).", "Our DFT code, HSE06 single point with band energies (26 atoms, 24 k-points, bands at 3 k-points): 2.2 min on 16 vCPUs (AMD EPYC).", "Our DFT code, r²SCAN single point with band energies (26 atoms, 63 k-points, bands at 4 k-points): 9 s on 16 vCPUs (AMD EPYC).", "Our DFT code, r²SCAN DFPT Γ-point phonons, permittivity and Born charges with their ground state (26 atoms, 48 k-points, further k-points of its own for the field's response): 98 s on 16 vCPUs (AMD EPYC).", "pydefect, finite-size charge corrections, 9 runs: 2 to 3 s each on 4 vCPUs (AMD EPYC), summing to 19 s.", "Its runs, timed or not, include those on the perfect crystal, and the semilocal search for the defect's structures."]}}